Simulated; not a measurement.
{"formula": "RhPdSb4", "space_group": "P2_1/c", "property": "plasma frequency and Fermi velocity", "method": {"name": "r²SCAN", "program": "The DFT code and BoltzTraP2 26.3.1", "known_error": "In our tests on 28 metals, its plasma frequencies missed the measured ones by 13% in the median and were mostly too high, most of all in the magnets Fe and FeSn, at 1.7 and 2.6 times the measured."}, "notes": ["BoltzTraP2 interpolated the bands from 4138 irreducible k-points. The sums over the Fermi surface are at 300 K, without spin–orbit coupling. The plasma frequency is Drude's, unscreened. All electrons are taken to have one mean free path λ, which isn't calculated. Correlations that make electrons heavier are left out."], "values": {"plasma_frequency_eV": 3.14, "rms_fermi_velocity_1e5_m_per_s": 4.21, "resistivity_times_mean_free_path_1e-16_ohm_m2": 23.6, "lowest_plasma_frequency_eV": 2.81, "highest_plasma_frequency_eV": 3.45, "resistivity_times_mean_free_path_along_best_axis_1e-16_ohm_m2": 21.2, "resistivity_times_mean_free_path_along_worst_axis_1e-16_ohm_m2": 27.1}, "structure": {"cell": {"a": 6.471, "b": 6.484, "c": 6.486, "beta": 91.14}, "sites": [["Rh", "2a", 0, 0, 0], ["Pd", "2d", 0.5, 0, 0.5], ["Sb", "4e", 0.1184, 0.1285, 0.6326], ["Sb", "4e", 0.3689, 0.6253, 0.6196]], "relaxed_in": "r²SCAN", "starting_structure": "a calculated one from the Alexandria database"}, "ground_state": {"method": "r²SCAN", "program": "dft", "energy_above_hull_meV_per_atom": 63, "magnetic_order": "none"}, "notes_on_the_results": {"notes": ["The plasma frequency is 3.45 eV along b, 3.14 at 9° from the normal to the ab plane and 2.81 at 9° from a, with a root mean square of 3.14. On their own k-mesh, these sums have 0.48 states per eV and atom at the Fermi level.", "The resistivity times λ is 21.2 × 10⁻¹⁶ Ω m² along b, 23.2 normal to the ab plane and 27.1 along a, with a harmonic mean of 23.6."]}, "run_times": {"this_property": ["r²SCAN single point with band energies, 13 runs (12 atoms, 168 k-points): from 10 s (bands at 78 k-points) to 79 s (bands at 1,034 k-points) on 16 vCPUs, summing to 7.8 min.", "BoltzTraP2, band interpolation and Boltzmann transport, 4 runs (12 atoms, 6 bands): from 3 s (78 irreducible k-points) to 15 s (1,516 irreducible k-points) on 4 vCPUs (AMD EPYC), summing to 26 s.", "BoltzTraP2, band interpolation and Boltzmann transport (12 atoms, 6 bands, 4,138 irreducible k-points): 65 s on 32 vCPUs (AMD EPYC).", "Together these used 2.7 vCPU-hours."]}}